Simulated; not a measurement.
{"formula": "La2CuS4", "space_group": "P2_1/c", "property": "Seebeck coefficient against doping and temperature", "of": {"carriers": "holes"}, "method": {"name": "Boltzmann equation at a constant relaxation time, on r²SCAN's bands with spin–orbit coupling", "program": "The DFT code and BoltzTraP2 26.3.1", "known_error": "In our only tests with gaps over 1 eV in r²SCAN, on three oxides and TiCoSb, whose gaps reach 2.2 eV, it fell short of all 14 measured coefficients, typically by a third. Our checks add no k-points between the lines that a note describes, so a value can occasionally be off by several times what they show, above all where many bands cross near an edge, as in a supercell."}, "notes": ["Each mass is that of one parabolic band with as many holes and the same conductivity or Seebeck coefficient.", "The values without an axis are for grains of all orientations side by side. In so low a symmetry the axes are the conductivity's principal ones, which are found anew at each doping and temperature.", "While one sign of carrier conducts, the coefficient depends on how the relaxation time changes with energy, and not on its length. The second set of values has scattering in proportion to the density of states, which in doped crystals missed measurements by more, nearly always falling short, and sometimes had the wrong sign.", "The highest power factor is sought among the dopings of 10¹⁷ to 10²¹ per cm³ that give the coefficient the carriers' own sign, and leave the Fermi level within 0.5 eV of the gap.", "Doping only moves the Fermi level in the static crystal's bands, which is crude at 10²¹ per cm³. Phonon drag and polarons are left out, and whether the crystal can be so doped or so heated isn't calculated.", "The remaining notes are on the crystal's structure and ground state.", "r²SCAN puts Cu's and Ag's filled d levels too high, so such a compound's gap is typically 0.6 to 1.1 eV too narrow, and can close."], "caution": "The crystal's structure or ground state is in some doubt; see the notes after the results.", "values": {"net_doping_per_cm3": [1e+18, 1e+19, 1e+20, 1e+21], "seebeck_coefficient_microvolt_per_K": {"300 K": [590, 392, 197, 40], "600 K": [663, 465, 268, 89], "900 K": [711, 513, 315, 128]}, "seebeck_coefficient_with_scattering_by_density_of_states_microvolt_per_K": {"300 K": [556, 358, 168, -15], "600 K": [622, 424, 226, 31], "900 K": [666, 467, 269, 72]}, "seebeck_coefficient_by_axis_microvolt_per_K": {"best conducting": {"300 K": [586, 388, 193, null], "600 K": [657, 459, 262, 83], "900 K": [704, 505, 308, 119]}, "second": {"300 K": [597, 399, 204, null], "600 K": [666, 467, 270, 85], "900 K": [710, 511, 314, 123]}, "third": {"300 K": [574, 376, 186, 83], "600 K": [690, 492, 300, 145], "900 K": [762, 564, 369, 190]}}, "conductivity_over_relaxation_time_1e18_per_ohm_m_s": {"300 K": [0.018, 0.18, 1.7, 11], "600 K": [0.013, 0.13, 1.2, 8.1], "900 K": [0.0085, 0.085, 0.82, 6.1]}, "conductivity_over_relaxation_time_by_axis_1e18_per_ohm_m_s": {"best conducting": {"300 K": [0.029, 0.28, 2.7, 15], "600 K": [0.019, 0.19, 1.8, 12], "900 K": [0.012, 0.12, 1.2, 8.6]}, "second": {"300 K": [0.023, 0.23, 2.2, 15], "600 K": [0.016, 0.16, 1.6, 11], "900 K": [0.011, 0.11, 1.1, 7.9]}, "third": {"300 K": [0.0037, 0.036, 0.33, 2.0], "600 K": [0.0026, 0.026, 0.25, 2.0], "900 K": [0.0021, 0.021, 0.21, 1.8]}}, "undoped_seebeck_coefficient_microvolt_per_K": {"900 K": 162}, "undoped_seebeck_coefficient_with_scattering_by_density_of_states_microvolt_per_K": {"900 K": 506}, "undoped_seebeck_coefficient_by_axis_microvolt_per_K": {"best conducting": {"900 K": 52}, "second": {"900 K": 508}, "third": {"900 K": -298}}, "undoped_conductivity_over_relaxation_time_1e18_per_ohm_m_s": {"900 K": 0.00011}, "undoped_conductivity_over_relaxation_time_by_axis_1e18_per_ohm_m_s": {"best conducting": {"900 K": 0.00016}, "second": {"900 K": 0.00013}, "third": {"900 K": 5.6e-05}}, "undoped_carriers_of_each_sign_per_cm3": {"900 K": 7800000000000000.0}, "fermi_level_below_the_valence_band_top_eV": {"300 K": [-0.12, -0.06, 0.01, 0.14], "600 K": [-0.3, -0.18, -0.05, 0.1], "900 K": [-0.5, -0.32, -0.14, 0.06]}, "conductivity_mass_in_electron_masses": {"300 K": [1.5, 1.5, 1.6, 2.7], "600 K": [2.2, 2.2, 2.3, 3.5], "900 K": [3.3, 3.3, 3.4, 4.6]}, "seebeck_mass_in_electron_masses": {"300 K": [2.1, 2.1, 2.0, 1.3], "600 K": [1.9, 1.9, 1.8, 1.6], "900 K": [1.8, 1.8, 1.8, 1.6]}, "highest_power_factor_over_relaxation_time_1e10_W_per_m_K2_s": {"300 K": 6.9, "600 K": 10, "900 K": 12}, "doping_at_that_power_factor_per_cm3": {"300 K": 1e+20, "600 K": 3e+20, "900 K": 4e+20}, "seebeck_coefficient_at_that_power_factor_microvolt_per_K": {"300 K": 172, "600 K": 182, "900 K": 191}, "gap_of_these_bands_eV": 1.81}, "structure": {"cell": {"a": 7.76, "b": 7.584, "c": 10.919, "beta": 104.66}, "sites": [["La", "4e", 0.0295, 0.1251, 0.3249], ["La", "4e", 0.4404, 0.2021, 0.139], ["Cu", "4e", 0.1776, 0.6163, 0.4959], ["S", "4e", 0.0539, 0.2123, 0.5867], ["S", "4e", 0.2527, 0.605, 0.707], ["S", "4e", 0.2903, 0.0675, 0.875], ["S", "4e", 0.3897, 0.5548, 0.0259]], "relaxed_in": "r²SCAN", "starting_structure": "a measured one from the Crystallography Open Database"}, "ground_state": {"method": "r²SCAN", "program": "dft", "energy_above_hull_meV_per_atom": 1, "magnetic_order": "none"}, "notes_on_the_results": {"notes": ["The bands have a gap of 1.81 eV, against a gap of 1.81 eV without spin–orbit coupling. r²SCAN puts empty f bands too low and filled ones too high, so these results would be unreliable if the narrow f bands of La lay near a band edge, which this calculation doesn't tell.", "Within 0.3 eV of their top, the valence bands have maxima at a point near k = (0.25, 0, −0.11) (2 valleys), at a point near k = (0.1, 0, 0.28) (2 valleys, 0.16 eV lower), at the zone-boundary point k = (0.5, 0.5, 0) (one valley, 0.23 eV lower) and at a point near k = (0.5, 0.33, 0) (2 valleys, 0.29 eV lower). Here k is in the reciprocal axes of the conventional cell. Valleys with a barrier of under 15 meV between them count as one. Where two bands cross, the interpolation can make the crossing look like a valley.", "The sums count the calculated bands' states within 1.2 eV of the band edges, with BoltzTraP2's limit on the Fermi function's argument (fd._FD_XMAX) set to 60. For the second set, our script finds the mean squared velocity at each energy in bins of 0.005 meV, on up to eight randomly shifted k-meshes.", "BoltzTraP2 interpolated the bands from 447 k-points that symmetry leaves distinct, and misses further points near the edges by about 1 meV. The crystal's lattice planes lie up to 10.6 Å apart, so each k-point near a band edge was put on a line of 12 across the zone, at right angles to those planes. As a check, the sums were repeated with lines of half as many, and with a Fourier series that is smoother from one line to the next, each time with other random shifts. That changes the given tables of Seebeck coefficients and conductivities by 5% or less, with a coefficient's size taken as at least 86 μV/K and at most 500. Any that it changes by over 5%, or doesn't give, is null, as is an axis's coefficient wherever its conductivity is. So is any mass or power factor that rests on one, or itself changes by over 10%, or whose best doping isn't settled.", "The undoped values hang on the gap, and the coefficient above all on the assumption that electrons and holes have the same relaxation time. At 900 K they hold only for a perfect crystal, since a real one's defects can outnumber so few carriers. At 300 and 600 K so few carriers cross the gap that they aren't given.", "The remaining notes are on the crystal's structure and ground state.", "Learned potentials relaxed some other structures of this formula and put them higher, and DFT didn't calculate them, so one may still be lower."]}, "run_times": {"this_property": ["r²SCAN+SOC single point with band energies, 3 runs (28 atoms, 18 k-points): from 56 s (bands at 26 k-points) to 3.9 min (bands at 134 k-points) on 16 vCPUs (AMD EPYC), summing to 5.9 min.", "r²SCAN+SOC single point with band energies, 3 runs (28 atoms, 18 k-points): from 5.4 min to 12 min (both of those: bands at 99 k-points) on 16 vCPUs (Intel Xeon), summing to 24 min.", "BoltzTraP2, band interpolation and Boltzmann transport, 3 runs (28 atoms, 40 bands): from 10 s (447 irreducible k-points) to 13 s (291 irreducible k-points) on 4 vCPUs (AMD EPYC), summing to 35 s.", "BoltzTraP2, band interpolation and search for valleys (28 atoms, 40 bands, 155 irreducible k-points): 2 s on 4 vCPUs (AMD EPYC).", "Together these used 8.1 vCPU-hours."]}}